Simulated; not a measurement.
{"formula": "C4H8Br2CuN2O4", "space_group": "C2/c", "property": "electric field gradients and quadrupole couplings", "method": {"name": "r²SCAN+rVV10", "program": "dft", "known_error": "In our tests on 74 crystals, none a known magnet or with a U, 83 quadrupole couplings lay typically 10% from the measured ones, but small ones can be far off, and in four salts with nearly degenerate d orbitals Fe's Mössbauer splittings were mostly 1.6 to 3 times too large."}, "notes": ["The gradients are for atoms at rest. Vzz is the tensor's principal value of largest size. A coupling is the size of eQVzz/h, for the isotope's tabulated quadrupole moment Q (Stone, IAEA, INDC(NDS)-0833, 2021). A site's number counts its element's sites in the structure's order.", "The gradients are those of the magnetic state, whose order, uneven filling of the orbitals or slight distortion can give a site a gradient or an asymmetry that the structure's symmetry forbids. Where it makes a site's atoms differ, the largest is given. An NQR line leaves out the hyperfine field of that order, which would split it.", "Our tests had no ²H, and no ¹⁴N in a molecule. Where water or a CH₃, NH₃ or NH₄ group turns, a measured coupling is an average, and can be far smaller.", "The remaining notes are on the crystal's structure and ground state.", "Without a U, the gap in r²SCAN+rVV10 of a compound with moments on an open d shell can be several times too narrow.", "r²SCAN+rVV10 can choose the wrong magnetic order, or give one to a crystal that really has none."], "structure": {"cell": {"a": 17.216, "b": 5.637, "c": 10.611, "beta": 115.74}, "sites": [["N", "8f", 0.0863, 0.0409, 0.5424], ["H", "8f", 0.0505, 0.3445, 0.4185], ["H", "8f", 0.1085, 0.2708, 0.1576], ["H", "8f", 0.2056, 0.3778, 0.6028], ["H", "8f", 0.2294, 0.0375, 0.7702], ["Cu", "4c", 0.25, 0.25, 0], ["C", "8f", 0.0267, 0.1926, 0.4539], ["C", "8f", 0.0593, 0.1518, 0.088], ["O", "8f", 0.1685, 0.079, 0.5844], ["O", "8f", 0.2295, 0.4615, 0.1302], ["Br", "8f", 0.1138, 0.3575, 0.8188]], "relaxed_in": "r²SCAN+rVV10", "starting_structure": "a measured one from the Crystallography Open Database"}, "values": {"sites": {"N": {"Vzz_1e21_V_per_m2": 4.12, "asymmetry": 0.22, "isotope": "14N", "quadrupole_coupling_size_MHz": 2.03, "highest_NQR_line_MHz": 1.64}, "H1": {"Vzz_1e21_V_per_m2": 2.57, "asymmetry": 0.09, "isotope": "2H", "quadrupole_coupling_size_MHz": 0.178, "highest_NQR_line_MHz": 0.137}, "H2": {"Vzz_1e21_V_per_m2": 2.7, "asymmetry": 0.09, "isotope": "2H", "quadrupole_coupling_size_MHz": 0.186, "highest_NQR_line_MHz": 0.144}, "H3": {"Vzz_1e21_V_per_m2": 3.24, "asymmetry": 0.14, "isotope": "2H", "quadrupole_coupling_size_MHz": 0.224, "highest_NQR_line_MHz": 0.176}, "H4": {"Vzz_1e21_V_per_m2": 3.29, "asymmetry": 0.13, "isotope": "2H", "quadrupole_coupling_size_MHz": 0.228, "highest_NQR_line_MHz": 0.178}, "Cu": {"Vzz_1e21_V_per_m2": -11.7, "asymmetry": 0.27, "Vzz_axis": "at 87° to its shortest bond (to O)", "isotope": "63Cu", "quadrupole_coupling_size_MHz": 62.5, "highest_NQR_line_MHz": 31.6}, "C1": {"Vzz_1e21_V_per_m2": -3.12, "asymmetry": 0.24}, "C2": {"Vzz_1e21_V_per_m2": -3.1, "asymmetry": 0.28}, "O1": {"Vzz_1e21_V_per_m2": 25.4, "asymmetry": 0.4, "isotope": "17O", "quadrupole_coupling_size_MHz": 15.7, "highest_NQR_line_MHz": 4.57}, "O2": {"Vzz_1e21_V_per_m2": -14.5, "asymmetry": 0.51, "isotope": "17O", "quadrupole_coupling_size_MHz": 8.96, "highest_NQR_line_MHz": 2.57}, "Br": {"Vzz_1e21_V_per_m2": 26.4, "asymmetry": 0.1, "isotope": "79Br", "quadrupole_coupling_size_MHz": 197, "highest_NQR_line_MHz": 98.6}}}, "ground_state": {"method": "r²SCAN+rVV10", "program": "dft", "energy_above_hull_meV_per_atom": 340, "magnetic_order": "antiferromagnetic"}, "notes_on_the_results": {"notes": ["By Löwdin's projections, Cu's d orbitals hold 9.37 electrons, and dxy + dx²−y² − (dxz + dyz)/2 − dz² is −0.54, with z along the axis of Vzz. These counts move charge from anions to cations, so they compare only between sites with like neighbours, and to about 0.03 electron. A positive imbalance makes Vzz more positive, but uneven p orbitals, which aren't counted, often outweigh it."]}, "run_times": {"this_property": ["r²SCAN+rVV10 single point with electric field gradients (84 atoms, 60 k-points, spin-polarised): 3.0 min on 16 vCPUs (AMD EPYC).", "r²SCAN+rVV10 single point (84 atoms, 60 k-points, spin-polarised): 2.7 min on 16 vCPUs (AMD EPYC).", "Together these used 91 vCPU-minutes."]}}